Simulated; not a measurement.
{"formula": "FeCr2O4", "space_group": "Cmcm", "property": "orbital make-up of the electronic states", "method": {"name": "r²SCAN+U (U = 2.5 eV on Fe and 1 eV on Cr), with Löwdin's projections of the states", "program": "our DFT code", "known_error": "In our tests on eleven compounds of Cr to Ni, VASP's U, which acts on other orbitals than our DFT code's, gave the d states 1 to 9 points more of the valence edge, in one made the lowest empty state another band's, and moved the d states' centre up by up to 0.4 eV and the anion's p down by up to 0.6 in the five where those were compared, while another choice of orbitals often changes a share by 10 to 60% of itself."}, "notes": ["Our DFT code projects the states on free atoms' orbitals, made orthogonal by Löwdin's method, and our own script averages over energy, so counts and shares are approximate.", "A shell's centre is the mean energy of the middle 80% of its filled states, over all its element's atoms, and its marks are the means around their 10% and 90% points. Its count includes its share of the bonds, so a formally empty shell has one too.", "What a shell has below the lowest energy that is counted, as in the 2s bands of N, O and F, is left out, so its count can be short.", "Energies are from the valence-band top, and states are counted down to −12 eV. A shell may have gaps between its marks, so its centre is a mean and needn't be a level. Weight in a distant band can pull a mark far out, and the centre too.", "The U lowers the filled states of the shell that it acts on and raises the empty ones, so these figures depend on its size.", "The shares of the highest filled and the lowest empty state are means over any states that are degenerate with them. Those within 0.3 eV can differ, since a flatter band nearby can outweigh that state.", "The rest of the states lies in shells that aren't named, such as most elements' outer s, or in no orbital, as between the atoms. Most metals' empty p shells aren't projected on, so their neighbours' counts and shares take in part of that weight.", "The remaining notes are on the crystal's structure and ground state.", "A real form can lie above another if it is made at high pressure or temperature. DFT can also misrank two forms, as r²SCAN puts rutile above anatase, and hcp Co above bcc.", "In our tests on oxides, the gap in r²SCAN with a U missed measured ones by 0.5 eV on average, and was about as often too wide as too narrow.", "r²SCAN+U can choose the wrong magnetic order, or give one to a crystal that really has none."], "caution": "The crystal's structure or ground state is in some doubt; see the notes after the results.", "values": {"filled_shells": {"Fe 3d": {"electrons_per_atom": 6.2, "centre_eV": -4.1, "lower_mark_eV": -6.6, "upper_mark_eV": -0.8}, "Cr 3d": {"electrons_per_atom": 4.1, "centre_eV": -3.44, "lower_mark_eV": -6.7, "upper_mark_eV": -1.4}, "O 2p": {"electrons_per_atom": 5.1, "centre_eV": -4.8, "lower_mark_eV": -7.0, "upper_mark_eV": -2.1}}, "shares_within_0.3_eV_of_the_valence_band_top_percent": {"Fe 3d": 80, "O 2p": 14, "Cr 3d": 4, "the rest": 2}, "shares_within_0.3_eV_of_the_conduction_band_bottom_percent": {"Cr 3d": 74, "O 2p": 12, "Fe 3d": 3, "the rest": 11}, "shares_of_the_highest_filled_state_percent": {"Fe 3d": 82, "O 2p": 13, "Cr 3d": 3, "the rest": 2}, "shares_of_the_lowest_empty_state_percent": {"Cr 3d": 76, "O 2p": 7, "Fe 3d": 2, "the rest": 15}}, "structure": {"cell": {"a": 2.906, "b": 9.5, "c": 9.72}, "sites": [["Fe", "4c", 0, 0.1163, 0.25], ["Cr", "8f", 0, 0.3684, 0.0714], ["O", "4a", 0, 0, 0], ["O", "4c", 0, 0.4619, 0.25], ["O", "8f", 0, 0.2682, 0.6113]], "relaxed_in": "r²SCAN+U (U = 2.5 eV on Fe and 1 eV on Cr)", "starting_structure": "a calculated one from the Materials Project"}, "ground_state": {"method": "r²SCAN+U", "program": "our DFT code", "energy_above_hull_meV_per_atom": 117, "magnetic_order": "antiferromagnetic"}, "notes_on_the_results": {"notes": ["The remaining notes are on the crystal's structure and ground state.", "The crystal lies 117 meV per atom above another structure of this formula, in space group I4_1/amd.", "The electrons with a U may settle in several states, and this is the lowest that a search found in this cell."]}, "run_times": {"this_property": ["Our DFT code, r²SCAN+U single point with density of states (28 atoms, 81 k-points, 684-point k-mesh for the density of states, spin-polarised): 65 s on 16 vCPUs (AMD EPYC)."]}}